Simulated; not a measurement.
{"fragment": "CH3CHC", "formula": "C3H4", "face": "C54-TiSi₂(131)", "about": "Part of a network of reactions for the thermal atomic layer deposition of TiSi2 on itself. The slab was cut from the crystal at rev-vdW-DF2's lattice (a = 4.805, b = 8.267, c = 8.541 Å), and is 7.5 Å thick, with its lowest 50% of atoms held and Si and Ti outermost. In rev-vdW-DF2 its surface energy is 10% above that of the lowest face that was tried, (111), at chemical potentials midway between those of the film's equilibria with its two neighbouring solids. In rev-vdW-DF2's tests of this slab with Cl, CO and an adatom, a finer k-mesh than the energies' moved an energy of adsorption by up to 0.01 eV (0.8%), a wider cell (where the site was the same) by 0.008 eV (0.5%), and more held layers by 0.01 eV (0.7%), where the percentages are of those energies' mean size. By rev-vdW-DF2's static energies this ending would take up more Si even at the film's Si-poor limit, so a lone fragment here binds to a face that would probably be partly covered. The film is taken to be this form of the crystal, though it may grow in another, or be amorphous.", "method": "Plane-wave PAW DFT. rev-vdW-DF2 made the structures and vibrations, from starts that learned potentials proposed, and r²SCAN+rVV10, optB88-vdW and RPBE are single points on those structures. optB88-vdW is close kin to rev-vdW-DF2, so their agreement shows little, and RPBE has no dispersion, so it binds large fragments too weakly. A star marks what is adsorbed. Each fragment is alone in its cell on a clean face, where a film that grows is crowded and rough. Energies are electronic, with no zero-point energy unless they say so. The slab is Ti24Si48, with its lowest 36 atoms held, in a cell of 1.11 nm² by 25 Å, with a dipole correction. Its k-mesh is 2×2 shifted for structures and 3×3 shifted for energies, which are extrapolated from a Gaussian smearing of 0.2 eV. Each energy had a search for lower electronic states. rev-vdW-DF2's also tested for a magnet, and the other methods have spin only where it found one. Free molecules and solids were relaxed in rev-vdW-DF2 too, in cells and meshes of their own, and each method has one cutoff for them and the slab. Atoms count as bonded within 1.22 times the sum of their covalent radii plus 0.1 Å, and hollows of different stacking aren't told apart. Wavenumbers are with the slab held still, so by the reduced mass the stretch of a bond to one of its atoms is too low, by up to about half where that atom is much the lighter.", "search": "The learned potential PET-MAD relaxed 112 starts, which were made by docking it at random sites. It then tried 64 changes to the lowest. Another learned potential relaxed 144 more starts. DFT relaxed 5 of the proposed structures.", "known_errors": ["Against 9 binding energies of H, O and small molecules on Ru, Rh and Ir, derived from measurements, the mean absolute error was 0.33 eV (29% of the mean size) in rev-vdW-DF2, 0.49 (43%) in r²SCAN+rVV10, 0.33 (29%) in optB88-vdW and 0.29 (25%) in RPBE. In rev-vdW-DF2, all of them were too strong. RPBE's error is mostly that of NH₃ and two alkanes, which it binds too weakly or not at all. In rev-vdW-DF2, 7 differences between them of over 0.2 eV (0.61 on average) were 25% off, and 100% had the right sign. So rev-vdW-DF2 missed our pass mark (0.2 eV and 25%, with differences under 50% off and 85% right in sign). Trends between faces are barely tested. No measured case had a halogen, a precursor or a large ligand, or was on Mo or a compound.", "A random 75 early fragments were searched again, about three times as hard and from another seed. In rev-vdW-DF2 that found a state over 0.1 eV lower (3% of a mean formation energy) in 6 of them, by at most 0.8 eV. The larger ones among them had had about 50 to 65 starts on PET-MAD, where later ones have 112."], "formation_energy_eV": {"reaction": "3 CH4(g) → CH3CHC* + 4 H2(g)", "rev-vdW-DF2": 2.21, "r²SCAN+rVV10": 2.52, "optB88-vdW": 2.17, "RPBE": 3.17, "range": "1.00 eV, 40% of their mean size (0.35 eV without RPBE)", "signs": "agree"}, "in_rev-vdW-DF2": {"bonded": "C to 2 Si and 1 Ti; C to 1 Ti", "bonds_to_the_slab_Å": {"C1–Si(s)": [1.9, 1.9], "C1–Ti(s)": [2.24], "C2–Ti(s)": [2.53]}, "own_bonds_Å": {"C1–C2": 1.39, "C2–H3": 1.1, "C2–C4": 1.51, "C4–H5": 1.11, "C4–H6": 1.1, "C4–H7": 1.1}, "bader_charge_e": -1.58, "bader_charges_e": {"C1": -1.5, "C2": -0.12, "H3": 0.02, "C4": 0.02, "H5": 0.01, "H6": -0.01, "H7": -0.01}, "work_function_eV": {"clean": 4.38, "with_it": 4.11}, "d_band_centre_of_the_bonded_atoms_when_clean_eV": 1.23, "largest_move_of_a_slab_atom_Å": 0.15, "wavenumbers_cm-1": "111 112 199 260 271 399 497 652 795 908 994 1066 1254 1342 1406 1423 1456 2901 2949 2976 2997", "poses_and_their_eV_above_it_on_the_structures_mesh": [["C to 2 Si and 1 Ti; C to 1 Ti", 0.0], ["C to 2 Si and 1 Ti; C to 1 Ti", 0.03], ["C to 1 Si and 2 Ti; C to 1 Ti (×2); H to 1 Ti", 0.03], ["C to 1 Si and 2 Ti; C to 1 Ti (×2); H to 1 Ti", 0.06], ["C to 1 Si and 2 Ti; C to 1 Ti", 0.14]], "structure_Å": "C1 0.00 0.00 1.08; C2 0.52 1.00 1.90; H3 1.57 0.92 2.20; C4 -0.31 1.93 2.74; H5 -0.40 1.51 3.76; H6 -1.32 2.06 2.34; H7 0.17 2.92 2.85; Ti(s) 0.49 1.39 -0.61; Si(s) 1.02 -1.22 0.04; Si(s) -1.64 -0.04 0.12"}, "run_times": ["a search for a fragment's poses with the learned potential PET-MAD (79 atoms): 720 s on 16 vCPUs (Intel Xeon).", "relaxations with a learned potential, and not DFT (79 atoms): 24 s on one shared H100.", "rev-vdW-DF2 relaxation of a slab, 6 runs (72 to 79 atoms): 31 to 121 s each on 16 vCPUs (AMD EPYC, Intel Xeon).", "rev-vdW-DF2 single point on a slab, with a search for lower electronic states, 3 runs (72 to 79 atoms): 14 to 344 s each on 16 vCPUs (AMD EPYC).", "r²SCAN+rVV10 single point on a slab, with a search for lower electronic states, 2 runs (72 to 79 atoms): 93 to 104 s each on 16 vCPUs (AMD EPYC).", "optB88-vdW single point on a slab, with a search for lower electronic states, 2 runs (72 to 79 atoms): 31 to 38 s each on 16 vCPUs (AMD EPYC).", "RPBE single point on a slab, with a search for lower electronic states, 2 runs (72 to 79 atoms): 40 to 98 s each on 16 vCPUs (Intel Xeon).", "rev-vdW-DF2 force constants of an adsorbate by finite differences in the DFT code, 2 runs (79 atoms): 277 to 420 s each on 16 vCPUs (AMD EPYC, Intel Xeon)."]}